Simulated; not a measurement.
{"formula": "FeTiTe", "space_group": "F-43m", "property": "Seebeck coefficient against doping and temperature", "of": {"carriers": "electrons"}, "method": {"name": "Boltzmann equation at a constant relaxation time, on r²SCAN's bands with spin–orbit coupling", "program": "The DFT code and BoltzTraP2 26.3.1", "known_error": "In our only tests with gaps over 1 eV in r²SCAN, on three oxides and TiCoSb, whose gaps reach 2.2 eV, it fell short of all 14 measured coefficients, typically by a third."}, "notes": ["BoltzTraP2 interpolated the bands from 103 k-points that symmetry leaves distinct, and misses further points near the edges by about 2 meV.", "Each mass is that of one parabolic band with as many electrons and the same conductivity or Seebeck coefficient. Those are of the electrons alone, and count the undoped crystal's own among them.", "While one sign of carrier conducts, the coefficient depends on how the relaxation time changes with energy, and not on its length. The second set of values has scattering in proportion to the density of states, which in doped crystals missed measurements by more, nearly always falling short, and sometimes had the wrong sign.", "Doping only moves the Fermi level in the static crystal's bands, which is crude at 10²¹ per cm³. Phonon drag and polarons are left out, and whether the crystal can be so doped or so heated isn't calculated.", "The remaining notes are on the crystal's structure and ground state.", "The gap in r²SCAN is typically 20 to 30% too narrow, by our tests.", "r²SCAN puts the magnetic metals Cr, Fe and Co too low in energy beside many of their compounds, so this crystal's energy above the hull may be too high."], "caution": "Some of these results are doubtful; see the notes after them.", "structure": {"cell": {"a": 5.844}, "sites": [["Fe", "4a", 0, 0, 0], ["Ti", "4c", 0.25, 0.25, 0.25], ["Te", "4d", 0.75, 0.75, 0.75]], "relaxed_in": "r²SCAN", "starting_structure": "a calculated one from the Materials Project"}, "values": {"net_doping_per_cm3": [1e+18, 1e+19, 1e+20, 1e+21], "seebeck_coefficient_microvolt_per_K": {"300 K": [-547, -350, -167, -56], "600 K": [-666, -469, -279, -145], "900 K": [-680, -581, -388, -224]}, "seebeck_coefficient_with_scattering_by_density_of_states_microvolt_per_K": {"300 K": [-490, -295, -121, 21], "600 K": [-589, -391, -199, -32], "900 K": [-643, -468, -273, -91]}, "conductivity_over_relaxation_time_1e18_per_ohm_m_s": {"300 K": [0.038, 0.38, 3.7, 26], "600 K": [0.029, 0.29, 2.8, 20], "900 K": [0.02, 0.18, 1.8, 15]}, "undoped_seebeck_coefficient_microvolt_per_K": {"900 K": -5}, "undoped_seebeck_coefficient_with_scattering_by_density_of_states_microvolt_per_K": {"900 K": -511}, "undoped_conductivity_over_relaxation_time_1e18_per_ohm_m_s": {"900 K": 0.0089}, "undoped_carriers_of_each_sign_per_cm3": {"900 K": 2.6e+17}, "fermi_level_above_the_conduction_band_bottom_eV": {"300 K": [-0.1, -0.04, 0.04, 0.19], "600 K": [-0.27, -0.15, -0.02, 0.14], "900 K": [-0.48, -0.31, -0.13, 0.07]}, "conductivity_mass_in_electron_masses": {"300 K": [0.75, 0.75, 0.77, 1.1], "600 K": [0.97, 0.98, 1.0, 1.4], "900 K": [1.6, 1.6, 1.6, 1.9]}, "seebeck_mass_in_electron_masses": {"300 K": [1.5, 1.5, 1.5, 1.9], "600 K": [1.9, 1.9, 2.0, 2.9], "900 K": [3.1, 3.1, 3.2, 3.9]}, "highest_power_factor_over_relaxation_time_1e10_W_per_m_K2_s": {"300 K": 11, "600 K": 41, "900 K": 73}, "doping_at_that_power_factor_per_cm3": {"300 K": 2e+20, "600 K": 1e+21, "900 K": 1e+21}, "seebeck_coefficient_at_that_power_factor_microvolt_per_K": {"300 K": -134, "600 K": -145, "900 K": -224}, "gap_of_these_bands_eV": 1.28}, "ground_state": {"method": "r²SCAN", "program": "dft", "energy_above_hull_meV_per_atom": 150, "magnetic_order": "none"}, "notes_on_the_results": {"notes": ["The undoped crystal's own electrons and holes change the coefficient by 10 μV/K or more up to 10¹⁸ per cm³ at 900 K, and the second set's often at heavier doping and lower temperature too. Those values hang on the gap, and on giving electrons and holes the same relaxation time. r²SCAN usually makes a gap too narrow.", "The bands have a gap of 1.28 eV, against a gap of 1.28 eV without spin–orbit coupling.", "Within 0.3 eV of their bottom, the conduction bands have minima at X (3 valleys), at a point near k = (0.63, 0.63, 0) (12 valleys, in one spin–orbit branch, 0.23 eV higher), at X (3 valleys, 0.28 eV higher) and at a point near k = (0.65, 0.65, 0) (12 valleys, in one spin–orbit branch, 0.29 eV higher). Here k is in the reciprocal axes of the conventional cell. Valleys with a barrier of under 15 meV between them count as one. Where the coupling parts the spins, a valley that is named for a point may lie beside it.", "The undoped values hang on the gap, and the coefficient above all on the assumption that electrons and holes have the same relaxation time. At 300 and 600 K the gap is too wide for the sums to give them.", "The highest power factor is sought among the dopings of 10¹⁷ to 10²¹ per cm³ that give the coefficient the carriers' own sign, and leave the Fermi level within 0.5 eV of the gap. At 600 and 900 K it is still rising at one of those limits."]}, "run_times": {"this_property": ["r²SCAN+SOC single point with band energies, 3 runs (3 atoms, 6×6×6 k-mesh): from 11 s (bands at 16 k-points) to 21 s (bands at 92 k-points) on 4 vCPUs (Intel Xeon), summing to 44 s.", "BoltzTraP2, band interpolation and Boltzmann transport (3 atoms, 18 bands, 103 irreducible k-points): 21 s on 4 vCPUs (AMD EPYC).", "BoltzTraP2, band interpolation and search for valleys (3 atoms, 18 bands, 103 irreducible k-points): 7 s on 4 vCPUs (AMD EPYC).", "Together these used 4.8 vCPU-minutes."]}}